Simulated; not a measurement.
{"material": "amorphous Zr₅₀Pb₂₅Ti₂₅ oxide", "nominal_atomic_percent": {"O": 63.64, "Pb": 9.09, "Ti": 9.09, "Zr": 18.18}, "how_its_cells_were_made": "The learned potential PET-MAD-S 1.6 cooled 6 melts of about 99 atoms (starting temperature 3900 to 4300 K) at 85 to 95 K/ps, with its pressure corrected to DFT's, to 45% of their starting temperature, and then to 300 K in a few ps. VASP, in r²SCAN+rVV10 without spin, then relaxed each glass's atoms and volume at 0 K. Springs kept the hot anions from pairing. So fast a quench leaves more disorder than a real glass has, and the composition may really crystallise or unmix.", "cell": "Number 4 of 6. One cell's values scatter about the glass's.", "atoms_in_the_cell": {"O": 63, "Pb": 9, "Ti": 9, "Zr": 18}, "structure": {"method": "A learned potential's quench, last relaxed in r²SCAN+rVV10 by our DFT code.", "cubic_cell_side_angstrom": 11.116, "positions_angstrom": {"O": [[6.9, 0.01, 10.44], [1.67, 9.04, 9.58], [6.56, 5.53, 1.75], [8.51, 9.5, 2.61], [2.9, 4.45, 0.8], [4.69, 10.13, 6.59], [10.78, 10.2, 8.63], [8.78, 4.37, 2.93], [4.16, 6.83, 0.63], [6.91, 8.67, 0.46], [2.84, 8.28, 4.01], [1.44, 8.54, 1.15], [0.85, 7.17, 6.29], [6.99, 2.57, 7.31], [8.98, 0.52, 4.33], [4.05, 4.16, 7.12], [1.32, 0.35, 0.26], [7.74, 2.86, 10.99], [0.12, 10.75, 3.22], [5.26, 7.46, 9.05], [10.06, 9.25, 6.41], [10.49, 1.51, 6.43], [8.43, 3.41, 5.32], [4.37, 9.46, 10.44], [5.42, 9.53, 4.24], [7.13, 9.2, 7.71], [9.21, 2.92, 8.4], [3.31, 6.13, 5.5], [8.38, 0.29, 7.78], [5.68, 1.98, 9.55], [9.77, 6.98, 0.58], [4.55, 4.65, 3.06], [2.87, 2.97, 9.53], [5.63, 7.44, 6.18], [11.05, 3.99, 6.21], [1.61, 5.45, 3.31], [10.73, 7.44, 8.57], [2.76, 10.56, 2.54], [10.29, 5.92, 4.8], [7.78, 9.4, 5.04], [9.39, 0.8, 10.46], [11.1, 3.12, 3.5], [6.17, 5.03, 8.19], [10.83, 8.15, 3.57], [2.9, 7.69, 7.85], [8.63, 5.58, 7.1], [0.36, 3.85, 0.44], [6.25, 4.84, 5.27], [8.61, 9.1, 9.7], [6.31, 2.57, 2.5], [2.39, 2.24, 2.69], [5.48, 0.11, 2.21], [7.86, 0.63, 1.67], [1.48, 6.55, 10.5], [4.1, 1.49, 0.7], [10.51, 9.85, 0.41], [1.84, 10.03, 6.14], [3.49, 5.54, 9.25], [0.56, 1.65, 9.02], [3.86, 0.86, 4.46], [5.4, 4.26, 10.93], [0.35, 4.57, 8.54], [6.63, 0.83, 5.25]], "Pb": [[8.82, 7.0, 2.54], [3.16, 4.01, 5.03], [4.75, 8.95, 1.56], [3.16, 0.62, 9.92], [9.48, 2.43, 1.43], [7.47, 5.26, 10.67], [4.9, 1.33, 6.53], [0.91, 1.29, 4.65], [4.85, 6.91, 4.05]], "Ti": [[10.86, 2.79, 7.79], [6.21, 9.13, 6.05], [3.7, 0.97, 2.52], [7.23, 4.46, 6.78], [9.97, 4.2, 4.5], [1.0, 10.15, 1.62], [9.03, 9.66, 7.95], [4.58, 5.18, 1.2], [11.05, 0.25, 10.03]], "Zr": [[4.64, 3.71, 9.05], [3.24, 7.66, 9.93], [8.47, 1.51, 6.05], [11.1, 7.93, 10.62], [1.68, 4.55, 10.1], [3.42, 10.01, 4.88], [7.72, 1.7, 9.22], [1.23, 7.09, 4.33], [8.44, 10.11, 0.53], [1.45, 3.88, 2.09], [6.13, 1.58, 0.7], [6.3, 9.03, 9.66], [9.78, 9.67, 4.37], [6.74, 4.24, 3.33], [4.33, 6.27, 7.38], [1.07, 8.8, 7.59], [7.06, 10.87, 3.55], [10.6, 5.87, 7.11]]}}, "density": {"method": "The volume that VASP's r²SCAN+rVV10 gave after the learned potential's quench.", "known_error": "It was 4% from the measured density (root mean square) in 45 oxide glasses and dense films.", "g_per_cm3": 5.98}, "thermal_conductivity": {"method": "Calculated by the harmonic theory of Allen and Feldman, in r²SCAN+rVV10 without spin, by our plane-wave PAW DFT code. That relaxed the cell's atoms again at its volume, to 0.003 eV/Å, and found its force constants by perturbation theory, at 500 eV and Γ. They were interpolated to 4×4×4 wavevectors, with the long-ranged forces of the Born charges. A mode's diffusivity sums its couplings to the others by the heat flux, and we gave that sum's delta function a Gaussian's standard deviation of 1.1 meV, which is four spacings of the lower half of the modes. The modes have Bose–Einstein statistics, and the structure is frozen at every temperature. Anharmonicity, the long free paths of sound waves, any electrons' heat and a film's interfaces are left out.", "known_error": "It usually reads low, and it failed its check on films. For about 55 bulk oxide glasses at room temperature, it gave a median 0.8 of the measured value, and 0.65 to 1.1 for eight in ten. About a quarter of those were measured as diffusivities, which we multiplied by our own heat capacities. For 19 oxide and nitride films the median was 0.8 too, but that range was 0.5 to 1.6, and it predicted the changes between one laboratory's films no better than assuming none. In–Zn and In–Ga–Zn oxides read 0.45 to 0.75, and no oxide of Hf or Zr could be checked. Other temperatures are nearly unchecked, and the cold values can be much lower still, as Si₃N₄'s was at 100 K.", "at_300_k_w_per_m_k": 0.77, "along_x_y_and_z_at_300_k_w_per_m_k": [0.756, 0.724, 0.83], "by_temperature_w_per_m_k": {"100 K": 0.364, "150 K": 0.519, "200 K": 0.633, "250 K": 0.713, "300 K": 0.77, "400 K": 0.84, "500 K": 0.879, "600 K": 0.902}}, "dielectric_response": {"method": "Perturbation theory in r²SCAN+rVV10 by our DFT code, on a shifted 2×2×2 mesh, with the ions' part from the harmonic modes at Γ. One soft mode can dominate that part in a cell.", "known_error": "These weren't themselves checked against measurements. In 356 oxide cells both constants were a median 2% above those of a method in VASP, whose static constant erred by about 25% against measured oxides. That one was 1.6 to 1.8 times too high for five of nine films with much La or Zr, and only 0.4 to 0.6 of the four highest measured constants, those of Nb₂O₅, SrTa₂O₆, LaLuO₃ and a bismuth borate.", "electronic_dielectric_constant": 4.97, "static_dielectric_constant": 25.2, "mean_born_charges_e": {"O": -2.65, "Pb": 3.24, "Ti": 4.8, "Zr": 5.25}}, "run_times": ["r²SCAN+rVV10 relaxation, perturbation theory with a field and Allen–Feldman sums in our DFT code (99 atoms): 676 s on 16 vCPUs (AMD EPYC)."]}